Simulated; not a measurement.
{"formula": "Na2HfSeS2", "space_group": "C2/m", "property": "refractive index and optical absorption", "method": {"name": "r²SCAN by independent particles, moved to HSE06's gap, without excitons, local fields, phonons or spin–orbit coupling", "program": "dft", "known_error": "In our tests on 54 crystals with direct gaps over 1.2 eV, it missed the refractive index measured below the gap by 3% on average, while Abbe numbers were about a quarter too high, and absorption near the edge was often only half the measured."}, "notes": ["The onsets share the error of HSE06's gap. In our tests on 150 semiconductors to which it gave 1 to 4 eV, HSE06 missed the measured gap by 0.3 eV on average, and was up to about 1 eV too narrow in ionic ones.", "Coordinates of k are in the reciprocal axes of the conventional cell.", "The remaining notes are on the crystal's structure and ground state.", "The gap in r²SCAN is typically 20 to 30% too narrow, by our tests."], "values": {"refractive_index_at_long_wavelengths": 2.38, "electronic_permittivity": 5.64, "refractive_index_at_589_nm": 2.55, "refractive_index_at_589_nm_by_polarisation": {"at 7° from c": 2.43, "along b": 2.61, "nearly perpendicular to the bc plane": 2.61}, "birefringence_at_long_wavelengths": 0.132, "birefringence_at_589_nm": 0.187, "abbe_number": 9.4, "onset_of_direct_absorption_at_1_per_μm_eV": 3.26, "onset_above_band_gap_eV": 0.42, "onset_of_direct_absorption_at_10_per_μm_eV": 3.36, "direct_absorption_at_589_nm_per_μm": 0, "efficiency_of_an_ideal_solar_cell_0.5_μm_thick_by_direct_absorption_percent": 2.2}, "structure": {"cell": {"a": 6.683, "b": 11.746, "c": 7.074, "beta": 109.07}, "sites": [["Na", "2a", 0, 0, 0], ["Na", "2d", 0, 0.5, 0.5], ["Na", "4g", 0, 0.3364, 0], ["Hf", "4h", 0, 0.1745, 0.5], ["Se", "4i", 0.2189, 0, 0.7269], ["S", "8j", 0.243, 0.1821, 0.2833]], "relaxed_in": "r²SCAN", "starting_structure": "a calculated one from the Open Quantum Materials Database"}, "ground_state": {"method": "r²SCAN", "program": "dft", "energy_above_hull_meV_per_atom": 5, "magnetic_order": "none"}, "notes_on_the_results": {"notes": ["Every transition is moved up by 0.54 eV, which makes the least direct gap 3.10 eV, as in HSE06. The band gap in HSE06 is 2.84 eV, and without phonons nothing is absorbed between the two.", "The transition across r²SCAN's least direct gap, at the zone-boundary point k = (0.5, 0.5, −0.5), is forbidden or nearly so: its Kane energy 2|p|²/m is under 0.01 eV. The first transition at that point whose mean Kane energy is 1 eV or more lies 0.25 eV higher.", "The polarisations' onsets lie close together: their spread, from where one reaches 1 per μm to where all do, is 0.06 eV.", "Up to 10 eV, the mean ε₂, smoothed by 0.1 eV, has peaks of 8.0 at 4.2 eV, 7.0 at 6.6 eV and 5.9 at 8.6 eV.", "Sunlight (AM1.5G) offers 2.8 mA/cm² above the band gap of 2.84 eV, of which a film 500 nm thick on a mirror, with no reflection at its front, absorbs 1.0 by direct transitions. With only the radiative loss of a perfect absorber with that gap, a film's efficiency would be 2.2%.", "Spin–orbit coupling, which is left out, narrows the band gap by 0.09 eV, but hardly changes the least direct one."]}, "run_times": {"this_property": ["HSE06 single point with band energies (12 atoms, 36 k-points, bands at 4 k-points): 23 s on 16 vCPUs (Intel Xeon).", "r²SCAN single point with independent-particle optics (12 atoms, 80 k-points, 132 bands, k·p interpolation between the k-points): 2.4 min on 4 vCPUs (Intel Xeon).", "r²SCAN single point with independent-particle optics (12 atoms, 80 k-points, 1 k-point for the optics, 33 empty bands): 38 s on 4 vCPUs (Intel Xeon).", "Together these used 18 vCPU-minutes."]}}